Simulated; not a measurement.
{"formula": "Sr2Pd4AlGe3", "space_group": "P-4m2", "property": "optical response and colour of a metal", "method": {"name": "r²SCAN", "program": "dft", "known_error": "In our tests on 21 metals, its reflectance near 633 nm missed the measured one by 4 percentage points in the median, but by 19 to 28 in copper, TiN and AuAl₂, and in an earlier test by 38 in VN."}, "notes": ["The spectrum is that of independent particles, without local fields or spin–orbit coupling. The free electrons' damping isn't calculated, but taken as 0.1 eV. The transitions between bands are smeared by 0.1 eV, and their lifetimes, which would smooth peaks and dips, are left out.", "A reflectance is a flat surface's at normal incidence, and the colour is that of its mirror reflection in daylight. They and ε are means over polarisations. The film is free-standing and has that mean ε, and the sunlight is AM1.5G. The sphere is far smaller than the wavelength, and a value for a range is a mean over photon energy. The dip is the lowest clear local minimum from 390 to 750 nm, and its place is only rough.", "The lowest plasmon is taken as the first energy at which ε₁ rises through zero with an ε₂ under 2, or under 5 if that zero is sharp. The strongest peak of energy loss can lie far higher. Over 8 eV ε₁ often grazes zero, so the plasmon can be many eV wide, and another zero could have counted. Its energy hasn't been tested against measurement."], "values": {"unscreened_plasma_energy_of_free_electrons_eV": 4.77, "least_unscreened_plasma_energy_over_polarisations_eV": 3.65, "polarisation_of_plasmon_and_onset": "across c", "lowest_plasmon_eV": 13.03, "interband_onset_eV": null, "reflectance_percent": {"450 nm": 52, "550 nm": 67, "633 nm": 70, "650 nm": 69}, "permittivity_at_633_nm": {"ε1": -12, "ε2": 13}, "dip_in_reflectance": {"wavelength_nm": 720, "reflectance_percent": 66}, "interband_ε2": {"0.5 eV": 84, "0.75 eV": 50, "1 eV": 29, "1.25 eV": 22, "1.5 eV": 17, "2 eV": 12, "3 eV": 4.5, "5 eV": 5.6}, "plasmonic_quality_−ε1/ε2_at_633_nm": 0.91, "colour_CIELAB": {"L*": 86, "a*": -3, "b*": 14, "C*": 14}, "sunlight_absorbed_by_an_opaque_piece_percent": 32, "daylight_through_a_10_nm_film_percent": 40, "width_of_hyperbolic_range_eV": 0.0, "absorption_of_a_small_sphere_in_water_um2_per_um3": {"400 to 700 nm": 36, "700 to 1350 nm": 5.3}, "mean_interband_ε2_from_800_to_2500_nm": 37}, "structure": {"cell": {"a": 4.349, "c": 10.419}, "sites": [["Sr", "2g", 0, 0.5, 0.2481], ["Pd", "1a", 0, 0, 0], ["Pd", "1b", 0.5, 0.5, 0], ["Pd", "2g", 0, 0.5, 0.6292], ["Al", "1c", 0.5, 0.5, 0.5], ["Ge", "1d", 0, 0, 0.5], ["Ge", "2g", 0, 0.5, 0.8752]], "relaxed_in": "r²SCAN", "starting_structure": "a calculated one from the Alexandria database"}, "ground_state": {"method": "r²SCAN", "program": "dft", "energy_above_hull_meV_per_atom": 52, "magnetic_order": "none"}, "notes_on_the_results": {"notes": ["The free electrons' plasma energy is 4.77 eV (5.2 across c and 3.6 along c). The plasmon is given for light polarised across c, where the crystal conducts best. That polarisation's ε₁ first rises through zero at 3.77 eV, but with an ε₂ of 4.9 that is too damped to count as a plasmon. With such a loss a zero counts only if its width is under a fifth of its energy, and this one's width is 1.80 eV. The lowest zero that is sharp, or has little loss, is the plasmon at 13.03 eV. By axis, the lowest plasmons are: none under 8 eV (a zero at 3.77 eV is too damped) across c and 3.12 eV along c.", "Up to 8 eV, the mean ε₂ of the transitions between bands has a local peak of 5.9 at 5.4 eV. For light polarised across c, the ε₂ of the transitions between bands is already over 1 at 0.3 eV, the lowest energy that is looked at, so no onset is given. A clear window, in which it stays under 1 just above the plasmon, is looked for only where the plasmon lies under 5 eV.", "At 633 nm, depending on the polarisation, it reflects 67% across c and 74% along c, a contrast of 7 points.", "Between 0.5 and 5 eV, a small sphere of it in water absorbs with its most prominent peak at 2.84 eV, where its cross-section for each volume is 70 μm² per μm³ and ε is −3.0 + 2.9i for the polarisation that absorbs most. The sphere's plasmon needs ε₁ near −3.5 and a small ε₂.", "From 5.52 eV to 7.09 eV, ε₁ is negative for one polarisation and positive for another, and that is the widest of several such stretches. But to count as hyperbolic it has to be larger in size than ε₂ in both, and no such range is 0.05 eV wide. Within that stretch it comes nearest at 6.00 eV, where ε is 0.75 + 4.9i across c and −0.93 + 5.0i along c."]}, "run_times": {"this_property": ["r²SCAN single point with independent-particle optics (10 atoms, 294 k-points, 147-point k-mesh for the optics, 160 bands, k·p interpolation between the k-points): 1.8 min on 4 vCPUs (AMD EPYC)."]}}